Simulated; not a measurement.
{"material": "amorphous Si₆₂Ca₃₈ oxynitride with 18% N", "nominal_atomic_percent": {"Ca": 15.28, "N": 10.76, "O": 49.02, "Si": 24.94}, "how_its_cells_were_made": "The learned potential PET-MAD-S 1.6 cooled 6 melts of about 99 atoms (starting temperature 3600 to 4100 K) at 80 to 90 K/ps, with its pressure corrected to DFT's, to 45% of their starting temperature, and then to 300 K in a few ps. VASP, in r²SCAN+rVV10 without spin, then relaxed each glass's atoms and volume at 0 K. Springs kept the hot anions from pairing. So fast a quench leaves more disorder than a real glass has, and the composition may really crystallise or unmix.", "cells": 6, "density": {"method": "The volume that VASP's r²SCAN+rVV10 gave after the learned potential's quench.", "known_error": "It was 4% from the measured density (root mean square) in 45 oxide glasses and dense films.", "g_per_cm3": 2.81}, "thermal_conductivity": {"method": "Calculated by the harmonic theory of Allen and Feldman, in r²SCAN+rVV10 without spin, by our plane-wave PAW DFT code. That relaxed each cell's atoms again at its volume, to 0.003 eV/Å, and found its force constants by perturbation theory, at 500 eV and Γ. They were interpolated to 4×4×4 wavevectors, with the long-ranged forces of the Born charges. A mode's diffusivity sums its couplings to the others by the heat flux, and we gave that sum's delta function a Gaussian's standard deviation of 1.3 to 1.4 meV, which is four spacings of the lower half of the modes. The modes have Bose–Einstein statistics, and the structure is frozen at every temperature. Anharmonicity, the long free paths of sound waves, any electrons' heat and a film's interfaces are left out.", "known_error": "It usually reads low, and it failed its check on films. For about 55 bulk oxide glasses at room temperature, it gave a median 0.8 of the measured value, and 0.65 to 1.1 for eight in ten. About a quarter of those were measured as diffusivities, which we multiplied by our own heat capacities. For 19 oxide and nitride films the median was 0.8 too, but that range was 0.5 to 1.6, and it predicted the changes between one laboratory's films no better than assuming none. In–Zn and In–Ga–Zn oxides read 0.45 to 0.75, and no oxide of Hf or Zr could be checked. Other temperatures are nearly unchecked, and the cold values can be much lower still, as Si₃N₄'s was at 100 K.", "numerical_tests": "In tests on three to fourteen oxide cells each, other k-points, a higher cutoff or HSE06 moved the value at 300 K by under 2%. Twice the atoms moved Al₂O₃'s by 2%, and SiO₂'s by −1 ± 8%. VASP's force constants, with our own sum, agreed within 3% in two cells.", "at_300_k_w_per_m_k": 0.903, "its_standard_error_over_the_cells": 0.02, "by_cell_at_300_k_w_per_m_k": {"1": 0.848, "2": 0.887, "3": 0.948, "4": 0.949, "5": 0.899, "6": 0.886}, "thermal_diffusivity_at_300_k_mm2_per_s": 0.444, "by_temperature_w_per_m_k": {"100 K": 0.462, "150 K": 0.641, "200 K": 0.76, "250 K": 0.843, "300 K": 0.903, "400 K": 0.983, "500 K": 1.03, "600 K": 1.06}}, "minimum_thermal_conductivity": {"method": "Cahill and Pohl's formula, for comparison, with the speeds of sound from Voigt's averages of VASP's r²SCAN+rVV10 elastic constants. For those a learned potential proposed how the ions follow a strain.", "known_error": "For about 75 oxides and nitrides, the value at 300 K was a median 1.0 times the measured one, and 0.7 to 1.6 for eight in ten. Such cells' Young's moduli average about a fifth under the measured ones, so the speeds are probably a tenth low.", "longitudinal_and_transverse_speeds_km_per_s": [6.35, 3.58], "at_300_k_w_per_m_k": 1.1, "at_high_temperature_w_per_m_k": 1.3}, "thermodynamics": {"method": "Our harmonic sums over the same r²SCAN+rVV10 modes of our DFT code, at constant volume.", "known_error": "They weren't checked against measurements. They leave out anharmonicity, expansion, the glass transition and the configurational entropy.", "heat_capacity_j_per_g_k": {"100 K": 0.272, "150 K": 0.425, "200 K": 0.547, "250 K": 0.644, "300 K": 0.723, "400 K": 0.838, "500 K": 0.912, "600 K": 0.962}, "vibrational_entropy_at_300_k_j_per_k_and_mole_of_atoms": 15.8, "zero_point_energy_mev_per_atom": 90.9}, "vibrations": {"method": "Our sums over the same harmonic r²SCAN+rVV10 modes and Allen–Feldman diffusivities of our DFT code, with the cells pooled. A participation ratio is 1 where all atoms share a mode's energy equally.", "known_error": "They weren't checked against measurements. In four cells of various glasses, VASP's wavenumbers agreed within about 5 cm⁻¹ (root mean square). So small a cell describes the lowest band poorly, and overstates a localised mode's participation ratio.", "columns": ["per cent of the modes", "their mean diffusivity in mm²/s", "per cent of the conductivity at 300 K", "their mean participation ratio at Γ", "per cent of the infrared intensity at Γ, by the Born charges of every cell"], "by_wavenumber_per_cm": {"0 to 100": [5.5, 0.876, 16.4, 0.31, 0.8], "100 to 200": [15.0, 0.617, 30.6, 0.37, 3.0], "200 to 300": [15.6, 0.481, 23.1, 0.41, 5.7], "300 to 400": [13.2, 0.348, 12.6, 0.44, 6.3], "400 to 500": [12.0, 0.315, 9.0, 0.43, 11.3], "500 to 600": [7.1, 0.235, 3.4, 0.35, 4.8], "600 to 700": [4.6, 0.183, 1.4, 0.27, 2.7], "700 to 800": [5.2, 0.136, 0.9, 0.19, 5.7], "800 to 900": [4.3, 0.096, 0.4, 0.11, 14.4], "900 to 1000": [7.9, 0.177, 1.1, 0.18, 24.2], "1000 to 1100": [6.7, 0.212, 0.8, 0.16, 15.2], "1100 to 1200": [2.7, 0.196, 0.2, 0.07, 5.4], "1200 to 1300": [0.3, 0.074, 0.0, 0.02, 0.5]}}, "dielectric_response": {"method": "Perturbation theory in r²SCAN+rVV10 by our DFT code, on a shifted 2×2×2 mesh, with the ions' part from the harmonic modes at Γ. One soft mode can dominate that part in a cell, so these are medians over every cell.", "known_error": "These weren't themselves checked against measurements. In 356 oxide cells both constants were a median 2% above those of a method in VASP, whose static constant erred by about 25% against measured oxides. That one was 1.6 to 1.8 times too high for five of nine films with much La or Zr, and only 0.4 to 0.6 of the four highest measured constants, those of Nb₂O₅, SrTa₂O₆, LaLuO₃ and a bismuth borate.", "electronic_dielectric_constant": 2.85, "static_dielectric_constant": 9.33, "mean_born_charges_e": {"Ca": 2.37, "N": -2.16, "O": -1.84, "Si": 3.1}}, "run_times": ["r²SCAN+rVV10 relaxation, perturbation theory with a field and Allen–Feldman sums in our DFT code, 6 runs (95 to 104 atoms): 382 to 664 s each on 16 vCPUs (AMD EPYC, Intel Xeon)."]}